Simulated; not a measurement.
{"film": "amorphous In–Ga–Zn oxide (In:Ga:Zn = 10:1:1)", "defect": "one added H", "method": "Plane-wave PAW DFT in VASP 6.6.1, with the potentials In_d, Ga_d_GW, Zn, O and H, at 450 eV, in a periodic amorphous cell of about 72 metal atoms, made self-consistent at the one k-point (¼, ¼, ¼). Each run begins with a rough one in PBEsol, which in a charged cell gives a BRMIX warning, as it starts from neutral atoms. Every run is a single point at a structure that r²SCAN relaxed in our DFT code, in a cell that a learned potential had quenched. A defect's structure is a minimum from a search about one site. It needn't be the lowest there, nor its charge the stable one. The cell has one defect for about 100 O, and a uniform background cancels any charge. Its O are matched to the perfect film's by the least movement, which also names any vacant site, and a distance from the defect is from the nearest of that site and its H. The O K edge is the absorption of X-rays by one O's 1s electron, in the dipole approximation, as the mean of three polarisations. The cell is made self-consistent, without spin, with a whole 1s electron or half of one taken from that O and from the cell, in the meta-GGA r²SCAN or LAK. With that density held, the empty levels are found at four special k-points. A line's energy is its level, plus the cost in total energy of the whole hole in the same functional, plus one constant for each method, which puts crystalline ZnO's highest peak at 537.6 eV, the median of seven published spectra, which span 1.1 eV. Lines are Gaussians, 1 eV wide at half height, and there are no vibrations or excitations of a second electron. Everything is for 528 to 548 eV. The edge is where the cross-section first reaches 0.25 Mb, the mean energy is weighted by it, and a peak is a maximum that stands out by 3% of the highest. An initial-state shift is the depth of r²SCAN's 1s level with no hole, less the mean in the perfect cell. For that, the levels of the half of the atoms that lie furthest from the defect are aligned with the perfect cell's. The O is the hydroxyl's, or at a vacancy the one within 4 Å whose level the vacancy changes most, up or down. It's compared with the O at the same site of the perfect film. A film's spectrum would be the mean over all its O. The initial-state shifts aren't corrected for the charged defect's periodic images or background. In, Ga and Zn count as bonded to O within 2.65, 2.35 and 2.5 Å, and to H within 2.45, 2.2 and 2.25, and H to O within 1.3.", "film's_making": "The film is modelled by 7 cubic, periodic and stoichiometric cells of 177 atoms, with no surface and no hydrogen of their own. A learned potential cooled each from a melt, at 30 K/ps from 1,900 to 700 K, at no pressure. Most compositions were cooled more slowly, but those like this one then tend to crystallise. 1 more of this film's cells was dropped for beginning to crystallise. r²SCAN relaxed the cells to zero pressure, though a cube keeps a shear stress of about 1 GPa, and aged them: it put a vacancy (neutral, and +2) or a proton at each O, or a hydride beside each metal atom, relaxed, undid that and relaxed again, and kept any form that was over 0.04 eV lower with no O–O or metal–metal bond. A wider search can still find lower ones. A sputtered or ALD film isn't made so, and its structure may differ.", "known_errors": "At three sites in r²SCAN with a whole hole, a 3×3×3 mesh in place of the four k-points changed the cross-section by 1% on average, and moved the edge and peaks by at most 0.1 eV, though a faint peak can come or go. No larger cell was tried, and no second code has repeated a spectrum.", "lab_check": "Six measured peaks of crystalline β-Ga₂O₃, In₂O₃ and Mg(OH)₂ were compared with our nearest ones. On the scale that we had fixed beforehand, from the highest peaks of ZnO and MgO, r²SCAN's with a whole hole were 1.0 eV off on average, or 30% of the peaks' spacing, which misses our bar of 15%. That matched different peaks of MgO, so after seeing the spectra we set the scale here on ZnO alone. On it the miss is 0.5 eV (15%) with a whole hole in either functional, which is no fresh test. Half a hole does as well on the oxides, but gives no separate first peak in the hydroxide. The heights weren't checked, and we found no measured spectrum of a film like these or of a defect.", "series": "O K edges: added H atoms in amorphous In–Ga–Zn oxide (In:Ga:Zn = 10:1:1)", "cell": {"name": "cell 1, site 137", "atoms_with_no_defect": "In60 Ga6 Zn6 O105", "side_Å": 13.34, "film's_density_g/cm³": 6.57}, "charge": "+1", "hydrogen_is": "a hydroxyl", "atoms_within_4_Å_of_the_defect_or_described_below,_by_their_numbers_in_this_cell,_xyz_in_Å": "H 177: 0.00 0.00 0.00; O 106: -0.62 0.74 0.07; O 78: 0.23 -1.87 0.35; O 122: 2.17 0.64 0.23; In 55: -2.52 0.01 -0.36; In 29: 2.12 -1.53 -0.44; O 105: 0.67 0.07 2.58; Ga 61: 0.25 -1.69 2.15; In 5: -0.44 2.43 -1.21; In 36: 1.31 1.92 1.72; O 170: -1.79 -1.37 -1.85; O 161: 1.35 -1.60 -2.45; O 176: 0.16 1.39 -2.97; In 4: -0.36 -0.66 -3.30; In 21: -1.38 -3.07 -0.42; O 151: 0.00 3.34 0.76; O 172: -2.82 -1.84 0.68; O 81: -2.60 1.65 -1.75; O 87: -2.45 1.39 2.27; O 163: -1.21 -1.75 3.28; In 10: -1.13 0.53 3.71; O 108: 1.62 3.23 -1.55; Ga 63: 3.80 0.85 -0.57", "about_this_form": ["The film doesn't go back once this defect is undone, so its changes include a lasting rearrangement."], "O": "atom 106", "is": "a hydroxyl's O", "neighbours_(and_how_many_O_each_metal_has)": "In at 2.08 Å (5 O), In at 2.13 Å (6 O); H at 0.970 Å", "from_the_defect_Å": 0.97, "in_the_perfect_film": "In at 2.06 Å (5 O), In at 2.08 Å (6 O), In at 2.13 Å (5 O)", "moved_from_there_Å": 0.45, "initial-state_shift_in_r²SCAN_eV": 0.61, "of_which_the_change_from_the_perfect_film_eV": 1.02, "absorption_in_the_perfect_film": {"cross-section_in_Mb_at_every_0.5_eV_from_528_eV": {"r²SCAN, whole hole": "0.00 0.00 0.00 0.01 0.02 0.06 0.13 0.26 0.49 0.80 1.11 1.15 0.83 0.49 0.40 0.49 0.53 0.53 0.58 0.63 0.68 0.73 0.69 0.62 0.55 0.47 0.44 0.45 0.47 0.45 0.47 0.49 0.50 0.48 0.45 0.41 0.40 0.38 0.34 0.33 0.32", "r²SCAN, half a hole": "0.00 0.00 0.01 0.03 0.06 0.10 0.18 0.29 0.45 0.73 1.14 1.28 0.96 0.61 0.57 0.63 0.61 0.61 0.66 0.70 0.75 0.80 0.79 0.76 0.67 0.60 0.60 0.59 0.54 0.53 0.57 0.60 0.59 0.55 0.51 0.50 0.48 0.42 0.40 0.38 0.37", "LAK, whole hole": "0.00 0.00 0.00 0.01 0.03 0.07 0.13 0.27 0.50 0.79 1.07 1.09 0.80 0.50 0.41 0.48 0.51 0.50 0.55 0.62 0.67 0.70 0.65 0.59 0.53 0.45 0.42 0.44 0.47 0.46 0.47 0.49 0.49 0.48 0.43 0.40 0.39 0.37 0.34 0.32 0.31"}, "peaks_in_eV_(and_Mb)": {"r²SCAN, whole hole": "533.3 (1.18), 538.6 (0.73), 544.0 (0.50)", "r²SCAN, half a hole": "533.4 (1.30), 538.5 (0.80), 543.7 (0.60)", "LAK, whole hole": "533.3 (1.13), 538.5 (0.70), 544.0 (0.49)"}, "edge_eV": {"r²SCAN, whole hole": 531.47, "r²SCAN, half a hole": 531.34, "LAK, whole hole": 531.45}, "mean_energy_eV": {"r²SCAN, whole hole": 538.61, "r²SCAN, half a hole": 538.72, "LAK, whole hole": 538.6}}, "absorption_with_the_defect": {"cross-section_in_Mb_at_every_0.5_eV_from_528_eV": {"r²SCAN, whole hole": "0.00 0.00 0.00 0.00 0.00 0.00 0.00 0.01 0.04 0.08 0.15 0.26 0.44 0.71 0.92 0.95 1.02 1.01 0.89 0.90 0.93 0.91 0.92 0.95 0.87 0.76 0.63 0.51 0.43 0.38 0.36 0.35 0.34 0.34 0.39 0.45 0.51 0.53 0.54 0.51 0.48", "r²SCAN, half a hole": "0.00 0.00 0.00 0.00 0.00 0.00 0.01 0.03 0.06 0.10 0.15 0.24 0.37 0.60 0.86 0.83 0.66 0.71 0.79 0.83 0.81 0.85 0.96 1.06 1.16 1.18 1.05 0.84 0.66 0.57 0.50 0.44 0.40 0.41 0.46 0.53 0.57 0.61 0.63 0.63 0.59", "LAK, whole hole": "0.00 0.00 0.00 0.00 0.00 0.00 0.00 0.01 0.03 0.07 0.13 0.22 0.39 0.64 0.93 1.03 1.09 1.08 0.88 0.84 0.90 0.88 0.87 0.92 0.85 0.73 0.62 0.51 0.44 0.38 0.35 0.34 0.34 0.35 0.37 0.44 0.50 0.52 0.54 0.51 0.47"}, "peaks_in_eV_(and_Mb)": {"r²SCAN, whole hole": "536.2 (1.05), 539.4 (0.95), 546.9 (0.54)", "r²SCAN, half a hole": "535.2 (0.89), 540.3 (1.19), 547.2 (0.64)", "LAK, whole hole": "536.2 (1.12), 538.1 (0.91), 539.5 (0.92), 547.0 (0.54)"}, "edge_eV": {"r²SCAN, whole hole": 533.47, "r²SCAN, half a hole": 533.55, "LAK, whole hole": 533.6}, "mean_energy_eV": {"r²SCAN, whole hole": 539.64, "r²SCAN, half a hole": 540.23, "LAK, whole hole": 539.65}}, "change_from_the_perfect_film_eV": {"edge": {"r²SCAN, whole hole": 2.0, "r²SCAN, half a hole": 2.21, "LAK, whole hole": 2.15}, "mean energy": {"r²SCAN, whole hole": 1.03, "r²SCAN, half a hole": 1.51, "LAK, whole hole": 1.05}}, "run_times": ["r²SCAN ground state, with core levels and field gradients, in VASP, 2 runs (177 to 178 atoms): 693 to 859 s each on 16 vCPUs (AMD EPYC, Intel Xeon).", "r²SCAN single point with a core hole, and its absorption at that density, in VASP, 2 runs (177 to 178 atoms): 2,000 to 3,180 s each on 16 vCPUs (AMD EPYC, Intel Xeon).", "r²SCAN single point with half a core hole, and its absorption at that density, in VASP, 2 runs (177 to 178 atoms): 2,270 to 2,633 s each on 16 vCPUs (Intel Xeon).", "LAK single point with a core hole, and its absorption at that density, in VASP, 2 runs (177 to 178 atoms): 2,981 to 3,061 s each on 16 vCPUs (AMD EPYC, Intel Xeon).", "LAK ground state, with core levels and field gradients, in VASP, 2 runs (177 to 178 atoms): 907 to 1,092 s each on 16 vCPUs (AMD EPYC, Intel Xeon)."]}